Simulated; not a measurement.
{"series": "Knocking the modifier's own atom off bare Mo(110), along the normal (4 in the cell, or 4.8 per nm²)", "what_changes": "the modifier, and with it the site", "about": "These values are gathered from the members' own records, and the series may have further members that aren't given here. A pair of members is compared in the methods that have both. The methods disagree on it if two put it in opposite orders, each by more than any stated margin, and it's otherwise too close to tell if one is within that margin. Signs are counted likewise. A percentage is null where the mean size is within the margin. Agreement between methods doesn't show that they're right.", "quantities": [{"quantity": "the least kick that takes it off, in eV", "methods_and_checks": ["Molecular dynamics in r²SCAN in VASP, on few k-points, with each threshold found to within 3%. Where surfaces are compared, each has one site, chosen for its few bonds to the host, and beside a foreign atom if any is. It needn't be the easiest site. A group's atoms all get the same velocity, and the threshold for a recoil of just one of them could be quite different. A sample was searched again in other functionals. Three thresholds in r²SCAN were checked against electron-beam damage. A threshold's largest part is the energy to free an atom, which was checked by 24 elements' cohesive energies, without zero-point or spin–orbit terms. In r²SCAN those are a mean of 0.36 eV (6%) off, and the differences between elements 0.51 eV (25%), of which 94% have the right sign. The three thresholds meet the marks that were set beforehand, but those differences miss theirs, of 20%, so a comparison between elemental solids is rough."], "members": [{"member": "added Br: Br from atom 42, with 3 bonds to Mo", "note": "Its own record lists doubts.", "r²SCAN": 4.23}, {"member": "added Cl: Cl from atom 60, with 3 bonds to Mo", "note": "Its own record lists doubts.", "r²SCAN": 4.6}, {"member": "added F: F from atom 61, with 3 bonds to Mo", "note": "Its own record lists doubts.", "r²SCAN": 5.45}, {"member": "added H: H from atom 60, with 3 bonds to Mo", "r²SCAN": 3.16}, {"member": "added N: N from atom 60, with 3 bonds to Mo", "r²SCAN": 7.41}, {"member": "added S: S from atom 60, with 3 bonds to Mo", "r²SCAN": 6.13}]}, {"quantity": "the frozen removal energy, in eV", "methods_and_checks": ["In VASP, on few k-points. The energy to take the kicked atoms far away with every atom frozen, theirs and the slab's, as single points on the r²SCAN structure. The slab and the free atoms are each neutral, and each the lowest that a few starting spins led to. The other methods start from r²SCAN's electronic states, and only rVV10 has long-range dispersion. Nothing relaxes, so it's more than a desorption energy. It can't be measured."], "members": [{"member": "added Br: Br from atom 42, with 3 bonds to Mo", "note": "Its own record lists doubts.", "r²SCAN": 4.09, "r²SCAN+rVV10": 4.32, "PBEsol": 4.35, "RPBE": 3.49}, {"member": "added Cl: Cl from atom 60, with 3 bonds to Mo", "note": "Its own record lists doubts.", "r²SCAN": 4.49, "r²SCAN+rVV10": 4.68, "PBEsol": 4.8, "RPBE": 3.97}, {"member": "added F: F from atom 61, with 3 bonds to Mo", "note": "Its own record lists doubts.", "r²SCAN": 5.31, "r²SCAN+rVV10": 5.39, "PBEsol": 5.59, "RPBE": 4.83}, {"member": "added H: H from atom 60, with 3 bonds to Mo", "r²SCAN": 3.15, "r²SCAN+rVV10": 3.19, "PBEsol": 3.23, "RPBE": 2.88}, {"member": "added N: N from atom 60, with 3 bonds to Mo", "r²SCAN": 7.15, "r²SCAN+rVV10": 7.26, "PBEsol": 7.94, "RPBE": 6.9}, {"member": "added S: S from atom 60, with 3 bonds to Mo", "r²SCAN": 5.85, "r²SCAN+rVV10": 6.07, "PBEsol": 6.39, "RPBE": 5.32}], "agreement": {"margin": 0.1, "all methods": {"on_each_member's_sign": {"agree": 6, "disagree": 0}, "on_each_pair's_order": {"agree": 15, "disagree": 0}}, "r²SCAN+rVV10 against r²SCAN": {"on_each_member's_sign": {"agree": 6, "disagree": 0}, "on_each_pair's_order": {"agree": 15, "disagree": 0}, "mean_difference": 0.145, "mean_absolute_difference_as_percent_of_the_mean_size": 2.9, "mean_absolute_difference_in_changes_between_members_as_percent_of_their_mean_size": 5.6}, "PBEsol against r²SCAN": {"on_each_member's_sign": {"agree": 6, "disagree": 0}, "on_each_pair's_order": {"agree": 15, "disagree": 0}, "mean_difference": 0.377, "mean_absolute_difference_as_percent_of_the_mean_size": 7.5, "mean_absolute_difference_in_changes_between_members_as_percent_of_their_mean_size": 16.9}, "RPBE against r²SCAN": {"on_each_member's_sign": {"agree": 6, "disagree": 0}, "on_each_pair's_order": {"agree": 15, "disagree": 0}, "mean_difference": -0.442, "mean_absolute_difference_as_percent_of_the_mean_size": 8.8, "mean_absolute_difference_in_changes_between_members_as_percent_of_their_mean_size": 9.8}}}]}